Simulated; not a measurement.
{"formula": "LiSrBO3", "space_group": "P2_1/c", "property": "large polarons", "method": {"name": "r²SCAN, by Fröhlich's model and Feynman's solution of it, from the band masses, the Born charges and the vibrations at Γ", "program": "dft", "known_error": "In our tests on six simple semiconductors and halides, the electrons' coupling lay within 20% of the value that follows from measurements in five (listed by Devreese, arXiv:cond-mat/0004497) and was half of it in CuCl (whose measured phonon we took from memory), and holes, edges of d or f bands and compounds of Pb, Bi or Po weren't tested."}, "notes": ["Masses are in electron masses, at the polar phonons' energy from each band edge, and α is the Fröhlich coupling. The model leaves out short-range forces, which can trap a carrier whatever its α.", "Here k is in the reciprocal vectors of the cell that is given.", "The remaining notes are on the crystal's structure and ground state.", "The gap in r²SCAN is typically 20 to 30% too narrow, by our tests."], "caution": "Some of these results are doubtful; see the notes after them.", "structure": {"cell": {"a": 6.478, "b": 6.699, "c": 7.682, "beta": 122.64}, "sites": [["Li", "4e", 0.0915, 0.0918, 0.1937], ["Sr", "4e", 0.3347, 0.6238, 0.135], ["B", "4e", 0.2359, 0.135, 0.9256], ["O", "4e", 0.0582, 0.1123, 0.7168], ["O", "4e", 0.2574, 0.5098, 0.5621], ["O", "4e", 0.3851, 0.1997, 0.4924]], "relaxed_in": "r²SCAN", "starting_structure": "a measured one from the Crystallography Open Database"}, "values": {"electron_frohlich_coupling": 2.85, "electron_polaron_binding_meV": 174, "electron_polaron_mass_m_e": 1.0, "hole_frohlich_coupling": 7.63, "hole_polaron_binding_meV": null, "hole_polaron_mass_m_e": null, "mean_longitudinal_polar_phonon_meV": 59}, "ground_state": {"method": "r²SCAN", "program": "dft", "energy_above_hull_meV_per_atom": 0, "magnetic_order": "none"}, "notes_on_the_results": {"notes": ["ε∞ is 2.80 and ε₀ is 8.45, and 1/ε∞ − 1/ε₀, as a mean over directions, is 0.239. The longitudinal polar modes that screen most lie between 29 and 167 meV. One mean stands for them only roughly.", "Electrons, at Γ: the conductivity mass is 0.56, and α uses ⟨√m⟩² = 0.56. Summed over the polar modes, α is 2.85, and with a mean phonon of 59 meV the length √(ħ/2mω) is 10.8 Å. The polaron is bound by 174 meV, and its mass is 1.0.", "Holes, at the zone-boundary point k = (0.5, 0, 0): the conductivity mass is 3.5, and α uses ⟨√m⟩² = 3.9. Summed over the polar modes, α is 7.63, and with a mean phonon of 58 meV the length √(ħ/2mω) is 4.1 Å. The polaron is bound by 526 meV, and its mass is 160. With the band's anisotropy, the coupling is taken to add to the polaron's mass as α = 8.55 would in a round band. By direction and band, the masses run from about 2.1 to 11 or more, so one mass stands for them only roughly. The polaron's binding and mass count as no value, since so strongly coupled a carrier may well trap itself and hop, which a large polaron's model doesn't describe."]}, "run_times": {"this_property": ["r²SCAN DFPT Γ-point phonons, permittivity and Born charges with their ground state (24 atoms, 36 k-points, further k-points of its own for the field's response): 41 s on 16 vCPUs (AMD EPYC).", "r²SCAN single point with band energies, 2 runs (24 atoms, 36 k-points, bands at 105 k-points): 12 to 15 s each on 16 vCPUs (AMD EPYC).", "Together these used 18 vCPU-minutes."]}}